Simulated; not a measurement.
{"formula": "Sr2MgReO6", "space_group": "C2/m", "property": "magnetic ordering temperature, exchange couplings and magnons", "method": {"name": "r²SCAN linear response, with a classical Monte Carlo", "program": "The DFT code and UppASD 6.0.2"}, "notes": ["These values belong to the calculated collinear order, which may well not be the real one, and another order would have others.", "The spins are turned slightly, with all the electrons free to relax, and the energy is mapped on E = −Σ J e·e over pairs of unit vectors, so a positive J favours parallel spins.", "The Curie–Weiss temperature is much rougher than an ordering temperature, and can have the wrong sign where couplings compete.", "A coupling's neighbours are the number of such pairs that an atom of its first site has, on average.", "The values leave out spin–orbit coupling.", "The remaining notes are on the crystal's structure and ground state.", "Without a U, r²SCAN can turn an insulating oxide or halide with moments into a metal.", "The magnetic orders were compared without spin–orbit coupling, which is strong on Re, and can change which is lowest.", "r²SCAN can give a metal moments that are too large, or that the real one lacks, and can choose the wrong order."], "caution": "Some of these results are doubtful; see the notes after them.", "values": {"curie_temperature_K": 255, "mean_field_temperature_K": 349, "curie_weiss_temperature_K": 349, "model_keeps_the_order": true, "magnon_bandwidth_meV": 261, "spin_wave_stiffness_meV_Å2": 652, "exchange_stiffness_pJ_per_m": 2.1, "mean_spins_with_what_they_induce_μB": {"Re": 1.0}, "chief_couplings": [{"pair": "Re–Re", "distance_Å": 5.57, "neighbours": 10, "J_meV": {"from": 7.2, "to": 10.9}}, {"pair": "Re–Re", "distance_Å": 5.6, "neighbours": 2, "J_meV": 7.5}, {"pair": "Re–Re", "distance_Å": 9.64, "neighbours": 16, "J_meV": {"from": -0.7, "to": -0.4}}, {"pair": "Re–Re", "distance_Å": 9.68, "neighbours": 8, "J_meV": -0.47}]}, "measured": ["Measured on Sr2MgReO6 (double perovskite, I4/m): Curie-Weiss temperature -426 K."], "structure": {"cell": {"a": 9.651, "b": 5.559, "c": 5.601, "beta": 125.41}, "sites": [["Sr", "4i", 0.2499, 0, 0.749], ["Mg", "2a", 0, 0, 0], ["Re", "2d", 0, 0.5, 0.5], ["O", "4i", 0.2586, 0, 0.2182], ["O", "8j", 0.0206, 0.2582, 0.2795]], "relaxed_in": "r²SCAN", "starting_structure": "a measured one from the Crystallography Open Database"}, "ground_state": {"method": "r²SCAN", "program": "dft", "energy_above_hull_meV_per_atom": 0, "magnetic_order": "ferromagnetic"}, "notes_on_the_results": {"notes": ["An oxide or a halide without a gap is often a false metal, whose couplings can be far from the real crystal's.", "In this calculation it is a metal.", "All of one atom's couplings add up to: Re +90.3 meV. The model fades them out between 12 and 24 Å, and each sum is of the faded ones, though the chief couplings are given whole.", "In the model this order is stable against every small turn, so no spiral, canting or other order lies lower.", "Moments this small change their size as they turn, which the model leaves out, so the temperatures may be wrong by a factor of two or more.", "The magnons are from linear spin-wave theory without anisotropy. Their stiffness is the geometric mean of three principal values that run from 560 to 750 meV Å². The higher magnons would be broadened by the electrons' spin flips. The model holds these small moments at a fixed size, so its magnons may be far off.", "The response is on a k-mesh of 189 points, with a smearing of 0.1 eV.", "A metal's distant couplings converge slowly. In our test on 142 metals of up to 16 atoms, by the force theorem, a k-mesh 1.5 times as fine, with the couplings faded out by 36 Å, changed the mean-field temperature by a median 1%. It changed those stiffnesses and magnon speeds that we would give as values by a median 3%, and one in ten by over 14%, and it reversed the order's stability against small turns in 9 of the metals.", "The remaining notes are on the crystal's structure and ground state.", "The crystal's relaxation began in space group I4/mmm with 10 atoms in the primitive cell, and didn't keep that symmetry.", "The ground state's Fermi level lies about 0.5 eV above a gap of about 1.9 eV, with 1 electron between them for every 10 atoms."]}, "run_times": {"this_property": ["r²SCAN single point (40 atoms, 36 k-points, spin-polarised, light settings): 11 s on 16 vCPUs (AMD EPYC).", "r²SCAN single point with exchange couplings (40 atoms, 189 k-points, spin-polarised): 13 min on 16 vCPUs (Intel Xeon).", "UppASD, classical Heisenberg Monte Carlo temperature scan with the model's ground state and spin waves (4 spins and 916 couplings per cell, supercells of some thousands of spins): 4.3 min on 2 vCPUs (AMD EPYC).", "Together these used 3.7 vCPU-hours."]}}